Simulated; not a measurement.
{"formula": "Ag3RuF8", "space_group": "C222", "property": "altermagnetism and spin splitting", "method": {"name": "r²SCAN", "program": "dft", "known_error": "Its classing of a given order agreed with a second analysis for all 137 antiferromagnets in our tests, so it is as sure as the calculated order and structure."}, "notes": ["These values belong to the calculated collinear order, which may well not be the real one, and another order would have others.", "The remaining notes are on the crystal's structure and ground state.", "Without a U, r²SCAN can turn an insulating oxide or halide with moments into a metal.", "r²SCAN can give a metal moments that are too large, or that the real one lacks, and can choose the wrong order."], "caution": "The crystal's structure or ground state is in some doubt; see the notes after the results.", "structure": {"cell": {"a": 5.62, "b": 10.863, "c": 7.105}, "sites": [["Ag", "2a", 0, 0, 0], ["Ag", "4k", 0.25, 0.25, 0.7648], ["Ru", "2d", 0, 0, 0.5], ["F", "4g", 0, 0.1938, 0], ["F", "4h", 0, 0.1752, 0.5], ["F", "8l", 0.2317, 0.0069, 0.6939]], "relaxed_in": "r²SCAN", "starting_structure": "a calculated one from the Alexandria database"}, "values": {"is_altermagnet": false, "largest_spin_moment_within_a_sphere_μB": 1.37}, "ground_state": {"method": "r²SCAN", "program": "dft", "energy_above_hull_meV_per_atom": 80, "magnetic_order": "antiferromagnetic"}, "notes_on_the_results": {"notes": ["In the calculated order, spins are parallel out to 5.62 Å, and opposed in all of the Ru–Ru pairs at 6.12 Å and in none at 7.11 Å. The real crystal's pattern can be another.", "It isn't an altermagnet, since a translation takes one spin's atoms to the other's, which makes the two spins' bands the same at every k-point. None of the orders that were searched is one.", "The remaining notes are on the crystal's structure and ground state.", "The ground state leaves out spin–orbit coupling, which is strong on Ru, and can change or remove the moments, and with them the order and any gap."]}}